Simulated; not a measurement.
{"formula": "CaSnP4O12", "space_group": "C2/c", "property": "large polarons", "method": {"name": "r²SCAN, by Fröhlich's model and Feynman's solution of it, from the band masses, the Born charges and the vibrations at Γ", "program": "dft", "known_error": "In our tests on six simple semiconductors and halides, the electrons' coupling lay within 20% of the value that follows from measurements in five (listed by Devreese, arXiv:cond-mat/0004497) and was half of it in CuCl (whose measured phonon we took from memory), and holes, edges of d or f bands and compounds of Pb, Bi or Po weren't tested."}, "notes": ["Spin–orbit coupling is left out. Where an edge is made of the levels of Sn, other than s levels, it can change that carrier's mass severalfold, and the other values change with the mass.", "Masses are in electron masses, at the polar phonons' energy from each band edge, and α is the Fröhlich coupling. The model leaves out short-range forces, which can trap a carrier whatever its α.", "Here k is in the reciprocal vectors of the cell that is given.", "The remaining notes are on the crystal's structure and ground state.", "The gap in r²SCAN is typically 20 to 30% too narrow, by our tests.", "With spin–orbit coupling a gap in r²SCAN is usually too narrow, so it needn't be nearer the real one than the gap without."], "caution": "Some of these results are doubtful; see the notes after them.", "values": {"electron_frohlich_coupling": null, "electron_polaron_binding_meV": null, "electron_polaron_mass_m_e": null, "hole_frohlich_coupling": null, "hole_polaron_binding_meV": null, "hole_polaron_mass_m_e": null, "mean_longitudinal_polar_phonon_meV": null}, "structure": {"cell": {"a": 12.969, "b": 8.772, "c": 11.064, "beta": 120.56}, "sites": [["Ca", "4e", 0, 0.5277, 0.25], ["Sn", "4c", 0.25, 0.25, 0], ["P", "8f", 0.005, 0.231, 0.4782], ["P", "8f", 0.184, 0.0057, 0.68], ["O", "8f", 0.0321, 0.2687, 0.9164], ["O", "8f", 0.0429, 0.3561, 0.4205], ["O", "8f", 0.1022, 0.1425, 0.1523], ["O", "8f", 0.1069, 0.1029, 0.5397], ["O", "8f", 0.2065, 0.4554, 0.8232], ["O", "8f", 0.1998, 0.0846, 0.8061]], "relaxed_in": "r²SCAN", "starting_structure": "a calculated one from the Materials Project"}, "ground_state": {"method": "r²SCAN", "program": "dft", "energy_above_hull_meV_per_atom": 56, "magnetic_order": "none"}, "notes_on_the_results": {"notes": ["A vibration at Γ is imaginary, at 92i cm⁻¹, so the crystal would distort. That vibration's kinetic energy is 90% O.", "ε∞ is 2.67. What follows is for the undistorted crystal, and leaves out any vibration that stays imaginary with the long wave's own field. By the others, 1/ε∞ − 1/ε₀, as a mean over directions, is 0.287. The longitudinal polar modes that screen most lie between 15 and 161 meV. One mean stands for them only roughly. Of all this, only ε∞ counts as a value.", "Electrons, at the zone-boundary point k = (0.5, 0.5, −0.5): the conductivity mass is 1.7, and α uses ⟨√m⟩² = 2.2. Summed over the polar modes, α is 8.26, and with a mean phonon of 44 meV the length √(ħ/2mω) is 6.2 Å. The polaron is bound by 448 meV, and its mass is 160. With the band's anisotropy, the coupling is taken to add to the polaron's mass as α = 9.66 would in a round band. By direction and band, the masses run from about 0.93 to 10 or more, so one mass stands for them only roughly. The polaron's binding and mass are unsure, since so strongly coupled a carrier may well trap itself and hop, which a large polaron's model doesn't describe. None of these numbers for the electrons counts as a value, since the crystal would distort, and since in r²SCAN another valley at the zone-boundary point k = (1, 0, 0), or a flat stretch of the band, lies within 0.05 eV of their edge, and the model leaves that out.", "Holes, at Γ: the conductivity mass is 2.5, and α uses ⟨√m⟩² = 3.4. Summed over the polar modes, α is 10.09, and with a mean phonon of 45 meV the length √(ħ/2mω) is 5.0 Å. The polaron is bound by 615 meV, and its mass is 830. With the band's anisotropy, the coupling is taken to add to the polaron's mass as α = 12.44 would in a round band. By direction and band, the masses run from about 1.5 to 44 or more, so one mass stands for them only roughly. The polaron's binding and mass are unsure, since so strongly coupled a carrier may well trap itself and hop, which a large polaron's model doesn't describe. None of these numbers for the holes counts as a value, since the crystal would distort, and since in r²SCAN another valley at the zone-boundary point k = (1, 0, 0), or a flat stretch of the band, lies within 0.05 eV of their edge, and the model leaves that out.", "The remaining notes are on the crystal's structure and ground state.", "The crystal's relaxation moved far from the starting structure."]}, "run_times": {"this_property": ["r²SCAN DFPT Γ-point phonons, permittivity and Born charges with their ground state (36 atoms, 18 k-points, further k-points of its own for the field's response): 2.0 min on 16 vCPUs (Intel Xeon).", "r²SCAN single point with band energies, 5 runs (36 atoms, 18 k-points): from 8 s (bands at 15 k-points) to 77 s (bands at 189 k-points) on 16 vCPUs (Intel Xeon), summing to 2.3 min.", "Together these used 70 vCPU-minutes."]}}